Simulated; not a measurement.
{"series": "Core levels after adsorption of AsH3 on the bare (100) faces of group IV", "what_changes": "the crystal", "about": "These values are gathered from the members' own records, and the series may have further members that aren't given here. A pair of members is compared in the methods that have both. The methods disagree on it if two put it in opposite orders, each by more than any stated margin, and it's otherwise too close to tell if one is within that margin. Signs are counted likewise. A percentage is null where the mean size is within the margin. Agreement between methods doesn't show that they're right.", "quantities": [{"quantity": "As 3d5/2 binding energy from the clean face's vacuum level, in eV", "methods_and_checks": ["Plane-wave PAW DFT in VASP 6.6.1, as the difference of total energies with and without a core hole, corrected on a surface for the hole's periodic images. Each functional takes the same structure, which r²SCAN+rVV10 in our DFT code relaxed, mostly from a learned potential's proposal. Each element's binding energies are tied to one measured line, so the functionals' agreement on their size shows little, and it's their changes between members that test them. The runs have a frozen core, and on our test molecules r²SCAN's 2p shifts of Al, Si, P and S were on average 6 to 7% larger than all-electron PySCF's, by up to 0.6 eV, and some metals' were off by as large a share or more. A small shift whose initial- and final-state parts nearly cancel can be off by a larger one. A member with unlike atoms of an element gives the sort that its note names. Unless the quantity names an element, that atom can be of another element from one member to the next, as the one that binds comes first. Outside metals each face has its own zero, its vacuum level, so a change of binding energy between faces includes that of their potentials, and spectra wouldn't show it as it stands. Members can differ in their site and coverage, and their own records have the known errors."], "members": [{"member": "bare Si(100), with buckled dimers (p(2×2))", "note": "3d5/2 of As in AsH3, bonded to 3 H, and to Si of the surface; its sort is unchecked against measurements", "r²SCAN": 48.67, "HSE06": 48.71, "PBEsol": 48.43}, {"member": "bare Si₀.₅Ge₀.₅(100), with buckled dimers (p(2×2))", "note": "3d5/2 of As in AsH3, bonded to 3 H, and to Si of the surface; its sort is unchecked against measurements", "r²SCAN": 48.49, "HSE06": 48.51, "PBEsol": 48.24}, {"member": "bare Ge(100), with buckled dimers (p(2×2))", "note": "3d5/2 of As in AsH3, bonded to 3 H, and to Ge of the surface; its sort is unchecked against measurements", "r²SCAN": 48.26, "HSE06": 48.27, "PBEsol": 48.04}], "agreement": {"margin": 0.1, "all methods": {"on_each_member's_sign": {"agree": 3, "disagree": 0}, "on_each_pair's_order": {"agree": 3, "disagree": 0}}, "HSE06 against r²SCAN": {"on_each_member's_sign": {"agree": 3, "disagree": 0}, "on_each_pair's_order": {"agree": 3, "disagree": 0}, "mean_difference": 0.0233, "mean_absolute_difference_as_percent_of_the_mean_size": 0.0, "mean_absolute_difference_in_changes_between_members_as_percent_of_their_mean_size": 7.3}, "PBEsol against r²SCAN": {"on_each_member's_sign": {"agree": 3, "disagree": 0}, "on_each_pair's_order": {"agree": 3, "disagree": 0}, "mean_difference": -0.237, "mean_absolute_difference_as_percent_of_the_mean_size": 0.5, "mean_absolute_difference_in_changes_between_members_as_percent_of_their_mean_size": 7.3}}}, {"quantity": "shift from free AsH3's As bonded to 3 H, in eV", "methods_and_checks": ["Plane-wave PAW DFT in VASP 6.6.1, as the difference of total energies with and without a core hole, corrected on a surface for the hole's periodic images. Each functional takes the same structure, which r²SCAN+rVV10 in our DFT code relaxed, mostly from a learned potential's proposal. Each element's binding energies are tied to one measured line, so the functionals' agreement on their size shows little, and it's their changes between members that test them. The runs have a frozen core, and on our test molecules r²SCAN's 2p shifts of Al, Si, P and S were on average 6 to 7% larger than all-electron PySCF's, by up to 0.6 eV, and some metals' were off by as large a share or more. A small shift whose initial- and final-state parts nearly cancel can be off by a larger one. A member with unlike atoms of an element gives the sort that its note names. Unless the quantity names an element, that atom can be of another element from one member to the next, as the one that binds comes first. Outside metals each face has its own zero, its vacuum level, so a change of binding energy between faces includes that of their potentials, and spectra wouldn't show it as it stands. Members can differ in their site and coverage, and their own records have the known errors."], "members": [{"member": "bare Si(100), with buckled dimers (p(2×2))", "note": "3d5/2 of As in AsH3, bonded to 3 H, and to Si of the surface; counted from free AsH3's As bonded to 3 H; its sort is unchecked against measurements", "r²SCAN": -0.28, "HSE06": -0.24, "PBEsol": -0.47}, {"member": "bare Si₀.₅Ge₀.₅(100), with buckled dimers (p(2×2))", "note": "3d5/2 of As in AsH3, bonded to 3 H, and to Si of the surface; counted from free AsH3's As bonded to 3 H; its sort is unchecked against measurements", "r²SCAN": -0.46, "HSE06": -0.44, "PBEsol": -0.66}, {"member": "bare Ge(100), with buckled dimers (p(2×2))", "note": "3d5/2 of As in AsH3, bonded to 3 H, and to Ge of the surface; counted from free AsH3's As bonded to 3 H; its sort is unchecked against measurements", "r²SCAN": -0.69, "HSE06": -0.67, "PBEsol": -0.86}], "agreement": {"margin": 0.1, "all methods": {"on_each_member's_sign": {"agree": 3, "disagree": 0}, "on_each_pair's_order": {"agree": 3, "disagree": 0}}, "HSE06 against r²SCAN": {"on_each_member's_sign": {"agree": 3, "disagree": 0}, "on_each_pair's_order": {"agree": 3, "disagree": 0}, "mean_difference": 0.0267, "mean_absolute_difference_as_percent_of_the_mean_size": 5.6, "mean_absolute_difference_in_changes_between_members_as_percent_of_their_mean_size": 4.9}, "PBEsol against r²SCAN": {"on_each_member's_sign": {"agree": 3, "disagree": 0}, "on_each_pair's_order": {"agree": 3, "disagree": 0}, "mean_difference": -0.187, "mean_absolute_difference_as_percent_of_the_mean_size": 39.2, "mean_absolute_difference_in_changes_between_members_as_percent_of_their_mean_size": 7.3}}}, {"quantity": "shift from the substrate's own line, of a surface atom that the species has changed, in eV", "methods_and_checks": ["Plane-wave PAW DFT in VASP 6.6.1, as the difference of total energies with and without a core hole, corrected on a surface for the hole's periodic images. Each functional takes the same structure, which r²SCAN+rVV10 in our DFT code relaxed, mostly from a learned potential's proposal. Each element's binding energies are tied to one measured line, so the functionals' agreement on their size shows little, and it's their changes between members that test them. The runs have a frozen core, and on our test molecules r²SCAN's 2p shifts of Al, Si, P and S were on average 6 to 7% larger than all-electron PySCF's, by up to 0.6 eV, and some metals' were off by as large a share or more. A small shift whose initial- and final-state parts nearly cancel can be off by a larger one. A member with unlike atoms of an element gives the sort that its note names. Unless the quantity names an element, that atom can be of another element from one member to the next, as the one that binds comes first. Outside metals each face has its own zero, its vacuum level, so a change of binding energy between faces includes that of their potentials, and spectra wouldn't show it as it stands. Members can differ in their site and coverage, and their own records have the known errors."], "members": [{"member": "bare Si(100), with buckled dimers (p(2×2))", "note": "2p3/2 of surface Si bonded to 3 Si, and to As of the species; its sort is unchecked against measurements", "r²SCAN": 0.63, "HSE06": 0.66, "PBEsol": 0.6}, {"member": "bare Si₀.₅Ge₀.₅(100), with buckled dimers (p(2×2))", "note": "2p3/2 of surface Si bonded to Si and 2 Ge, and to As of the species; its sort is unchecked against measurements", "r²SCAN": 0.49, "HSE06": 0.53, "PBEsol": 0.47}, {"member": "bare Ge(100), with buckled dimers (p(2×2))", "note": "3d5/2 of surface Ge bonded to 3 Ge, and to As of the species; its sort is unchecked against measurements", "r²SCAN": 0.35, "HSE06": 0.39, "PBEsol": 0.32}], "agreement": {"margin": 0.1, "all methods": {"on_each_member's_sign": {"agree": 3, "disagree": 0}, "on_each_pair's_order": {"agree": 3, "disagree": 0}}, "HSE06 against r²SCAN": {"on_each_member's_sign": {"agree": 3, "disagree": 0}, "on_each_pair's_order": {"agree": 3, "disagree": 0}, "mean_difference": 0.0367, "mean_absolute_difference_as_percent_of_the_mean_size": 7.5, "mean_absolute_difference_in_changes_between_members_as_percent_of_their_mean_size": 3.6}, "PBEsol against r²SCAN": {"on_each_member's_sign": {"agree": 3, "disagree": 0}, "on_each_pair's_order": {"agree": 3, "disagree": 0}, "mean_difference": -0.0267, "mean_absolute_difference_as_percent_of_the_mean_size": 5.4, "mean_absolute_difference_in_changes_between_members_as_percent_of_their_mean_size": 3.6}}}]}